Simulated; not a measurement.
{"about": "The threshold displacement energy is the least kinetic energy that one atom of a crystal has to be given for a defect to be left behind. It decides which ions and electrons damage the crystal in plasma etching, ion implantation and electron microscopy, and it depends strongly on the direction of the kick.", "case": "In, bonded to 4 P, in InP (zinc blende structure), kicked in one direction (random direction 1, along [−1 1 0.2], 43° from pointing at a bonded neighbour)", "series": ["Displacing In, bonded to 4 P, in InP (zinc blende structure), as the kick's direction (indexed in cubic axes) changes", "Displacing an atom A, bonded to 4 X, in crystals AX of the zinc blende structure, with the kick's direction fixed (random direction 1, along [−1 1 0.2], 43° from pointing at a bonded neighbour), as the crystal changes"], "method": "Born–Oppenheimer molecular dynamics in r²SCAN, in VASP (plane waves to 300 eV, the PAW files In_d_GW, P, one mean-value k-point, no spin, and Gaussian smearing of 0.1 eV), in a cell of 144 atoms at the lattice constants of r²SCAN. One atom of the relaxed crystal is given the kick, and our own velocity Verlet integrator moves the atoms on VASP's forces. Friction on the half of the atoms that lie farthest from the kick stands in for the rest of the crystal. A trajectory ends once every atom is back on a site of its own element, though not necessarily its first one, or once the damage has stopped changing. What is left is then relaxed, and counts as damage if an atom is still out of place and the cell lies over 0.5 eV above the perfect one. The kick is raised in strides of 20%, or more while no atom gets far, and the first stride that leaves damage is halved. Where an atom first went over 1.8 bonds and came back, at under two thirds of the threshold, the kicks 9.5% on either side are tried too.", "limits": "The nuclei are classical and start at rest, with no thermal or zero-point motion, which would blur the threshold. The electrons stay in their lowest state without spin, so excited states and doping play no part. The cell as a whole is neutral, though a vacancy and an interstitial in it can take opposite charges. Damage counts as lasting if it's still there at the end, however small the barrier to its healing, so much of it may not survive at room temperature. A stronger kick doesn't always leave more damage, and a narrow window of damage can be missed between the kicks that were tried, or below them.", "tests_of_the_method": "The cell's size, the friction and the rules for ending a trajectory were tested without DFT, on 180 thresholds in eight classical models of Si, diamond, SiC, GaN, CdTe, quartz and MgO, against longer runs in cells of about 4,000 atoms with no friction, and with the damage relaxed in both. Of the thresholds for any damage, 60% were the same and 86% within 20%, but 8% differed by over a factor of 1.5, and those for a vacancy and an interstitial did about as well. In the same models a search in steps of 9.5% found a lower window of damage in a tenth of the cases, a median 30% lower. The PAW files' errors at short range are from two free atoms' energy in r²SCAN, in VASP at 400 eV, less that with all electrons, in PySCF. Of 24 relaxed vacancy–interstitial pairs that were drawn at random (in Al2O3, AlN, GaAs, Ge, MgO, Si3N4, SiC, SiGe, SiO2), and run for 0.5 ps at about 250 K, 24 lasted. ", "lab_check": "In tetrahedral semiconductors this method passed its check against measurements. It sets r²SCAN's least threshold for a vacancy and an interstitial, over 10 to 16 directions, against one study's least threshold for each atom, as measured by irradiation with electrons: Si in Si, 10.4 against 12.9 eV (−19%, Loferski and Rappaport, Phys. Rev. 111, 432 (1958)); Ge in Ge, 9.52 against 14.5 eV (−34%, Loferski and Rappaport, Phys. Rev. 111, 432 (1958)); C in diamond, 31.1 against 35 eV (−11%, Phys. Rev. B 14, 3690 (1976)); C in SiC (3C), 18 against 21 eV (−14%, Limoge, C. R. Physique 9, 370 (2008)); As in GaAs, 10.4 against 10 eV (+4%, Barry et al., IEEE Trans. Nucl. Sci. 37, 1726 (1990)); P in InP, 10.4 against 8 eV (+30%, Massarani and Bourgoin, Phys. Rev. B 34, 2470 (1986)); Ga in GaN, 23.7 against 19 eV (+25%, IEEE Trans. Nucl. Sci. (2002)). The median error is 19%, against a pass mark of 25%. Of the 13 pairs whose measured values differ by a factor of 1.5 or more, 11 are in the right order, against a mark of 80%, and the error in their log ratios is 32% of those ratios' size, against a mark of 50%. Our rule for an empty site was changed after InP's first results had been seen. That is 7 of the 14 atoms that were planned, and the rest were left out for their cost and their little use in chips. Indium in InP wasn't among them, as its two measurements disagree (3 to 4 eV, and 6.7), but our 10.4 eV is at least 55% over both, and with 6.7 the pairs' order would just miss its mark. Our damage may be among any element and has to last only a picosecond or less, whereas a measurement is put down to one element, and sees only defects that last far longer.", "crystal_in_r²SCAN": {"name": "InP (zinc blende structure)", "axes_in_which_directions_are_indexed_Å": {"a": [5.902, 0.0, 0.0], "b": [0.0, 5.902, 0.0], "c": [0.0, 0.0, 5.902]}, "volume_per_atom_Å³": 25.7, "masses_Da": {"In": 114.82, "P": 30.97}, "shortest_distance_between_the_supercell's_images_Å": 17.2, "the_struck_atom's_bonds_Å": {"P": [2.56, 2.56, 2.56, 2.56]}, "the_struck_atom's_Bader_charge": 0.93, "mean_Bader_charges": {"In": 0.93, "P": -0.93}}, "direction": {"name": "random direction 1, along [−1 1 0.2], 43° from pointing at a bonded neighbour", "unit_vector": [-0.699, 0.702, 0.137], "atoms_near_its_line": [{"element": "P", "ahead_Å": 0.2, "aside_Å": 2.55}, {"element": "P", "ahead_Å": 0.21, "aside_Å": 2.55}, {"element": "P", "ahead_Å": 1.86, "aside_Å": 1.75}, {"element": "In", "ahead_Å": 4.13, "aside_Å": 0.57}, {"element": "P", "ahead_Å": 4.33, "aside_Å": 2.27}, {"element": "P", "ahead_Å": 4.34, "aside_Å": 2.26}]}, "threshold_displacement_energy_in_r²SCAN": {"for_any_lasting_damage": {"eV": 26.0, "between_eV": [24.8, 27.1]}, "for_a_vacancy_and_an_interstitial": {"eV": 26.0, "between_eV": [24.8, 27.1]}, "about": "Each is the middle of the two kicks that it lies between. The second needs an empty site: one that is left over when as many sites as possible are each given an atom of their own, within 0.8 of their shortest bond, or 0.65 for an atom of another element that has a nearer site. The second is usually sought up to three times the first, or 153 eV. The first also counts switched bonds and swapped atoms, if they cost over 0.5 eV. Either counts damage among any of the crystal's elements, and not only the struck one."}, "kicks_tried_in_r²SCAN": [{"kick_eV": 6.91, "outcome": "no damage: the crystal healed", "farthest_move_of_the_struck_atom_Å": 2.3, "most_kinetic_energy_of_another_atom_eV": 0.9, "fs": 391, "steps": 80, "drift_in_energy_as_percent_of_the_kick": 4.9}, {"kick_eV": 8.29, "outcome": "no damage: the crystal healed", "farthest_move_of_the_struck_atom_Å": 2.51, "most_kinetic_energy_of_another_atom_eV": 1.5, "fs": 428, "steps": 91, "drift_in_energy_as_percent_of_the_kick": 4.8}, {"kick_eV": 9.95, "outcome": "no damage: the crystal healed", "farthest_move_of_the_struck_atom_Å": 2.75, "most_kinetic_energy_of_another_atom_eV": 1.6, "fs": 467, "steps": 103, "drift_in_energy_as_percent_of_the_kick": 3.9}, {"kick_eV": 11.9, "outcome": "no damage: the crystal healed", "farthest_move_of_the_struck_atom_Å": 3.06, "most_kinetic_energy_of_another_atom_eV": 1.9, "fs": 544, "steps": 118, "drift_in_energy_as_percent_of_the_kick": 3.0}, {"kick_eV": 14.3, "outcome": "no damage: the crystal healed", "farthest_move_of_the_struck_atom_Å": 3.7, "most_kinetic_energy_of_another_atom_eV": 2.6, "fs": 633, "steps": 137, "drift_in_energy_as_percent_of_the_kick": 1.3}, {"kick_eV": 17.2, "outcome": "no damage: the crystal healed, after 2 In atoms had changed places", "farthest_move_of_the_struck_atom_Å": 5.33, "most_kinetic_energy_of_another_atom_eV": 3.5, "fs": 1192, "steps": 256, "drift_in_energy_as_percent_of_the_kick": 1.7}, {"kick_eV": 20.6, "outcome": "no damage: the crystal healed", "farthest_move_of_the_struck_atom_Å": 5.3, "most_kinetic_energy_of_another_atom_eV": 4.6, "fs": 1260, "steps": 269, "drift_in_energy_as_percent_of_the_kick": 2.0}, {"kick_eV": 24.8, "outcome": "no damage: the crystal healed", "farthest_move_of_the_struck_atom_Å": 5.61, "most_kinetic_energy_of_another_atom_eV": 6.2, "fs": 931, "steps": 213, "drift_in_energy_as_percent_of_the_kick": 1.6}, {"kick_eV": 27.1, "outcome": "damage (empty sites: 1 In and 1 P; atoms between sites or sharing one: 1 In and 2 P)", "farthest_move_of_the_struck_atom_Å": 5.74, "most_kinetic_energy_of_another_atom_eV": 7.0, "fs": 1270, "steps": 283, "drift_in_energy_as_percent_of_the_kick": 0.0}, {"kick_eV": 29.7, "outcome": "damage (empty sites: 1 In and 1 P; atoms between sites or sharing one: 1 In and 2 P)", "farthest_move_of_the_struck_atom_Å": 5.85, "most_kinetic_energy_of_another_atom_eV": 8.1, "fs": 1846, "steps": 395, "drift_in_energy_as_percent_of_the_kick": 1.6}], "course_of_the_weakest_damaging_kick_in_r²SCAN": {"kick_eV": 27.1, "columns": ["fs", "the struck atom's distance from its site, Å", "its kinetic energy, eV", "the cell's potential energy, eV"], "rows": [[8.01, 0.54, 25.98, 1.1], [9.71, 0.65, 25.47, 1.56], [14.93, 0.98, 23.59, 2.98], [22.23, 1.43, 21.25, 3.92], [33.92, 2.09, 17.34, 6.93], [50.94, 2.83, 7.85, 11.59], [75.31, 3.45, 5.77, 10.78], [110.88, 4.29, 4.29, 14.76], [166.99, 5.49, 1.2, 19.12], [250.47, 5.49, 0.64, 19.17], [375.69, 4.72, 0.49, 18.09], [558.54, 4.23, 0.69, 15.34], [836.69, 3.63, 0.47, 14.34], [1254.09, 2.51, 0.06, 12.33]], "highest_potential_energy": {"eV": 20.96, "as_percent_of_the_kick": 77, "fs": 198.3, "the_struck_atom's_distance_from_its_site_Å": 5.72}, "most_kinetic_energy_of_another_atom": {"element": "In", "eV": 7.02, "fs": 60.6}, "closest_approaches_Å": {"In–In": 1.98, "In–P": 2.04, "P–P": 2.01}, "error_of_the_PAW_files_for_two_free_atoms_that_close_as_percent_of_the_kick": {"In–In": -0.2, "In–P": -0.1}}, "what_it_leaves_in_r²SCAN": {"kick_eV": 27.1, "the_struck_atom_ends": "on another site of its own element, 3.5 Å from its start", "empty_sites": [{"element": "In", "from_the_struck_atom's_site_Å": 0.0}, {"element": "P", "from_the_struck_atom's_site_Å": 2.56}], "atoms_out_of_place": 3, "those_atoms": [{"atom": "another In (number 14)", "moved_Å": 5.14, "nearest_site": "P", "from_that_site_Å": 2.52, "from_the_nearest_empty_site_or_its_periodic_image_Å": 6.45, "neighbours_Å": [["P", 2.45], ["P", 2.53], ["P", 2.68], ["P", 2.69], ["In", 3.13], ["In", 3.16], ["In", 3.18], ["In", 3.31]]}, {"atom": "another P (number 73)", "moved_Å": 4.57, "nearest_site": "P", "from_that_site_Å": 1.0, "from_the_nearest_empty_site_or_its_periodic_image_Å": 7.78, "shares_that_site_with_number": 69, "neighbours_Å": [["P", 2.13], ["In", 2.45], ["In", 2.59], ["In", 2.6]]}, {"atom": "another P (number 69)", "moved_Å": 1.26, "nearest_site": "P", "from_that_site_Å": 1.26, "from_the_nearest_empty_site_or_its_periodic_image_Å": 7.12, "shares_that_site_with_number": 73, "neighbours_Å": [["P", 2.13], ["In", 2.5], ["In", 2.5]]}], "atoms_that_took_a_like_atom's_site": 2, "stored_as_percent_of_the_kick": 33}, "energies_by_method": {"about": "Single points in VASP, without spin, on the r²SCAN structures from the kick of 27.1 eV, each less the perfect cell's energy in the same method. They show how far the methods agree on the energies behind the threshold, and aren't thresholds themselves.", "potential_energy_of_its_highest_frame": {"r²SCAN": {"eV": 20.96}, "PBEsol": {"eV": 18.55, "percent_over_r²SCAN": -11.5}, "RPBE": {"eV": 19.42, "percent_over_r²SCAN": -7.4}, "HSE06": {"eV": 21.57, "percent_over_r²SCAN": 2.9}, "with_other_settings": {"r²SCAN on four k-points": {"eV": 20.94, "percent_over_r²SCAN": -0.1}, "r²SCAN at 500 eV, with the PAW files In_d_GW, P_h": {"eV": 21.0, "percent_over_r²SCAN": 0.2}}, "the_methods_agree_on_its_sign": true}, "spin": "In r²SCAN, a start from parallel moments on the atoms around the damage finds no lower state with spin."}, "projectiles_from_r²SCAN's_threshold_for_any_damage": {"about": "The least energy with which each could hand a free atom of this element 26.0 eV, in one head-on collision. These aren't a real ion's thresholds: it loses energy on its way in and pushes on several atoms at once, but in a compound can hand on more by way of another element's atom.", "ions_eV": {"H": 753.0, "He": 200.0, "B": 82.7, "F": 53.4, "Ar": 33.9, "As": 27.2, "Xe": 26.1}, "electron_keV": 774.0}, "structures": {"about": "Lengths are in Å, positions are Cartesian, and atoms are counted from 0.", "primitive_cell": {"symbols": ["In", "P"], "cell": [[0.0, 2.951, 2.951], [2.951, 0.0, 2.951], [2.951, 2.951, 0.0]], "positions": [[5.9021, 2.951, 2.951], [1.4755, 1.4755, 1.4755]]}, "struck_atom_of_the_primitive_cell": 0, "supercell_in_primitive_vectors": [[-5, 2, 2], [-2, 5, -1], [2, 1, -5]], "struck_atom_of_the_supercell": {"number": 0, "starts_at": [20.657, -8.853, 0.0]}, "supercell_after_the_kick_of_27.1_eV": {"symbols": ["In", "P", "In", "P", "In", "P", "In", "P", "In", "P", "In", "P", "In", "P", "In", "P", "In", "P", "In", "P", "In", "P", "In", "P", "In", "P", "In", "P", "In", "P", "In", "P", "In", "P", "In", "P", "In", "P", "In", "P", "In", "P", "In", "P", "In", "P", "In", "P", "In", "P", "In", "P", "In", "P", "In", "P", "In", "P", "In", "P", "In", "P", "In", "P", "In", "P", "In", "P", "In", "P", "In", "P", "In", "P", "In", "P", "In", "P", "In", "P", "In", "P", "In", "P", "In", "P", "In", "P", "In", "P", "In", "P", "In", "P", "In", "P", "In", "P", "In", "P", "In", "P", "In", "P", "In", "P", "In", "P", "In", "P", "In", "P", "In", "P", "In", "P", "In", "P", "In", "P", "In", "P", "In", "P", "In", "P", "In", "P", "In", "P", "In", "P", "In", "P", "In", "P", "In", "P", "In", "P", "In", "P", "In", "P"], "cell": [[11.8041, -8.8531, -8.8531], [11.8041, -8.8531, 8.8531], [-11.8041, -8.8531, 8.8531]], "positions": [[18.05, -6.49, -0.34], [16.26, -10.32, -1.41], [20.54, -11.7, 2.82], [16.23, -13.25, 1.48], [20.58, -14.76, 5.88], [16.24, -16.2, 4.43], [23.34, -11.79, 5.88], [19.18, -13.25, 4.39], [20.7, -17.69, 8.79], [16.23, -19.19, 7.37], [14.7, -6.09, -2.99], [10.25, -7.43, -4.42], [14.77, -8.89, 0.06], [10.33, -10.35, -1.51], [14.72, -2.96, -2.97], [13.24, -7.43, -1.44], [14.76, -11.81, 2.97], [10.35, -13.31, 1.48], [17.77, -8.96, 2.87], [13.26, -10.34, 1.5], [14.75, -14.77, 5.94], [10.44, -16.35, 4.43], [17.69, -11.82, 5.89], [13.29, -13.29, 4.45], [20.62, -8.83, 5.87], [16.23, -10.32, 4.42], [14.76, -17.73, 8.88], [10.07, -18.95, 7.51], [17.68, -14.77, 8.92], [13.3, -16.26, 7.4], [20.59, -11.79, 8.87], [16.24, -13.3, 7.4], [14.44, -20.84, 11.45], [10.28, -22.09, 10.3], [11.79, -5.9, -0.01], [7.34, -7.38, -1.47], [8.91, -11.8, 2.94], [4.44, -13.31, 1.45], [11.79, -8.84, 2.95], [7.47, -10.37, 1.4], [14.82, -5.95, 2.91], [10.32, -7.36, 1.47], [9.2, -14.65, 5.75], [4.47, -16.28, 4.44], [11.83, -11.8, 5.91], [7.49, -13.41, 4.41], [14.75, -8.86, 5.88], [10.33, -10.33, 4.44], [17.72, -5.93, 5.87], [13.29, -7.38, 4.4], [11.79, -14.9, 8.98], [4.42, -13.25, 7.32], [14.76, -11.83, 8.86], [10.42, -13.31, 7.46], [17.69, -8.85, 8.84], [13.29, -10.33, 7.39], [11.65, -17.61, 11.66], [7.53, -18.98, 10.13], [14.77, -14.75, 11.83], [10.11, -16.39, 10.09], [6.25, -8.73, 2.89], [1.29, -10.31, 1.32], [8.97, -5.76, 2.95], [4.46, -7.45, 1.56], [11.84, -2.91, 2.99], [7.35, -4.38, 1.53], [6.32, -11.9, 6.04], [1.32, -13.38, 4.41], [8.91, -8.81, 5.93], [5.43, -9.81, 4.99], [11.84, -5.88, 5.89], [7.57, -7.22, 4.44], [8.94, -11.89, 8.99], [3.48, -10.14, 4.19], [11.81, -8.87, 8.86], [7.6, -10.32, 7.54], [14.73, -5.91, 8.81], [10.38, -7.34, 7.4], [8.91, -14.86, 11.69], [4.5, -16.24, 10.26], [11.85, -11.84, 11.85], [7.33, -13.49, 10.15], [14.76, -8.88, 11.8], [10.38, -10.35, 10.39], [11.68, -14.61, 14.75], [7.36, -16.24, 13.23], [5.9, -2.87, 3.04], [1.49, -4.45, 1.48], [8.79, 0.0, 3.02], [4.43, -1.48, 1.48], [2.55, -8.53, 6.02], [-1.54, -10.28, 4.36], [5.93, -5.89, 5.9], [1.24, -7.2, 4.35], [8.9, -2.85, 5.99], [4.43, -4.42, 4.45], [2.95, -11.8, 9.04], [-1.56, -13.32, 7.41], [5.9, -8.87, 8.78], [1.33, -10.34, 7.48], [8.83, -5.88, 8.83], [4.38, -7.37, 7.35], [11.59, -2.86, 8.67], [7.36, -4.4, 7.38], [5.93, -11.96, 11.7], [1.45, -13.32, 10.37], [8.79, -8.9, 11.77], [4.48, -10.31, 10.35], [11.62, -6.0, 11.71], [7.35, -7.38, 10.29], [8.79, -11.78, 14.73], [4.43, -13.31, 13.26], [11.79, -8.88, 14.73], [7.3, -10.38, 13.22], [8.84, -14.75, 17.71], [4.42, -16.24, 16.21], [5.89, 2.92, 2.95], [1.48, 1.48, 1.49], [2.99, -2.93, 5.94], [-1.59, -4.38, 4.37], [5.94, 0.18, 6.17], [1.5, -1.48, 4.45], [-0.14, -8.78, 8.98], [-4.44, -10.32, 7.36], [2.97, -5.86, 8.86], [-1.5, -7.36, 7.37], [6.0, -2.88, 8.96], [1.47, -4.4, 7.38], [2.98, -8.84, 11.84], [-1.54, -10.34, 10.4], [5.9, -5.89, 11.79], [1.51, -7.39, 10.32], [2.96, -11.83, 14.74], [-1.43, -13.18, 13.33], [5.88, -8.87, 14.73], [1.52, -10.31, 13.3], [5.9, -11.8, 17.68], [1.46, -13.24, 16.24], [0.0, -2.94, 8.86], [-4.44, -4.44, 7.37], [0.04, -5.91, 11.81], [-4.44, -7.38, 10.33], [-0.01, -9.0, 14.9], [-4.48, -10.22, 13.43]]}}, "run_times": ["r²SCAN relaxation of the crystal's own cell in VASP (2 atoms): 157 s on 16 vCPUs (AMD EPYC).", "r²SCAN relaxation in VASP (144 atoms): 1,391 s on 32 vCPUs (AMD EPYC).", "a leg of a r²SCAN trajectory in VASP, 44 runs (144 atoms): 1,273 to 7,547 s each on 32 vCPUs (AMD EPYC, Intel Xeon).", "a leg of a trajectory in VASP, with no result as it passed its time limit: 18,004 s on 32 vCPUs (AMD EPYC).", "a leg of a r²SCAN trajectory in VASP (144 atoms): 7,273 s on 60 vCPUs (Intel Xeon).", "r²SCAN relaxation after a trajectory, in VASP, 2 runs (144 atoms): 2,749 to 4,117 s each on 32 vCPUs (AMD EPYC).", "single points in VASP (r²SCAN, PBEsol, RPBE), 3 runs (144 atoms): 976 to 1,194 s each on 32 vCPUs (AMD EPYC).", "single point in VASP (r²SCAN), 7 runs (144 atoms): 927 to 2,392 s each on 32 vCPUs (AMD EPYC).", "single points in VASP (r²SCAN, HSE06), 3 runs (144 atoms): 10,929 to 11,346 s each on 32 vCPUs (AMD EPYC, Intel Xeon).", "r²SCAN single point in VASP, with Bader's charges by critic2 (144 atoms): 715 s on 32 vCPUs (AMD EPYC)."]}